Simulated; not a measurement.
{"formula": "AgAsSe3F6", "space_group": "C2/m", "property": "lattice thermal conductivity", "of": {"temperature_K": 300}, "method": {"name": "the phonons' Boltzmann equation by relaxation times, with three-phonon and isotope scattering, and wave-like tunnelling between branches, on forces from r²SCAN+rVV10", "program": "The DFT code and phono3py 4.13, with our own scripts for the force constants", "known_error": "In our tests near 300 K, some in PBEsol, crystals that were too anharmonic for this method or had imaginary modes came out at 0.3 to 4 times the measured value."}, "notes": ["An element's sites are numbered in the order in which the structure lists them.", "Wavevectors q are in the reciprocal axes of the conventional cell.", "The remaining notes are on the crystal's structure and ground state.", "r²SCAN+rVV10 puts Cu's and Ag's filled d levels too high, so such a compound's gap is typically 1 to 2 eV too narrow, and can close."], "caution": "Some of these results are doubtful; see the notes after them.", "structure": {"cell": {"a": 9.196, "b": 15.287, "c": 5.228, "beta": 92.59}, "sites": [["Ag", "2a", 0, 0, 0], ["Ag", "2d", 0, 0.5, 0.5], ["As", "4g", 0, 0.3244, 0], ["Se", "4i", 0.2249, 0, 0.6195], ["Se", "8j", 0.1099, 0.1184, 0.3949], ["F", "8j", 0.099, 0.3278, 0.2906], ["F", "8j", 0.1123, 0.2445, 0.8837], ["F", "8j", 0.1148, 0.4066, 0.887]], "relaxed_in": "r²SCAN+rVV10", "starting_structure": "a measured one from the Crystallography Open Database"}, "values": {"conductivity_W_per_m_K": null}, "ground_state": {"method": "r²SCAN+rVV10", "program": "dft", "energy_above_hull_meV_per_atom": 0, "magnetic_order": "none"}, "notes_on_the_results": {"notes": ["The conductivity isn't settled, since the fitted force constants give imaginary phonons, among them one of 16i cm⁻¹ at q = (1/5, 1, 4/9) (in the Brillouin zone of C2/m), with 47% of its kinetic energy on Ag (46% on Ag1), 32% on Se (25% on Se2) and 16% on F, so the crystal may be unstable at 0 K in this method, though the error from the fit or the k-points can be as large in a soft mode.", "With the imaginary modes simply left out, phono3py gives 0.41 W/(m K) at 300 K, as a mean over directions, with principal values from 0.32 to 0.47. That is by relaxation times and tunnelling, and without four-phonon scattering. It may be far off, and counts as no value. In our test in DFT, five real crystals with modes of up to 110i cm⁻¹ came out at 0.3 to 1.9 times their measured conductivities.", "Its harmonic spectrum, by frozen waves, leaves it unsettled whether any mode is imaginary. The lowest came out at 3i cm⁻¹ at q = (1/2, 0, −1/2)."]}, "run_times": {"this_property": ["Drawing of randomly displaced supercells: 3 s on 4 vCPUs (AMD EPYC).", "r²SCAN+rVV10 single point, 74 runs: from 14 s (66 atoms, 2×2×2 k-mesh) to 52 s (110 atoms, 2×2×2 k-mesh) on 16 vCPUs (AMD EPYC), summing to 31 min.", "r²SCAN DFPT permittivity and Born charges with their ground state (22 atoms, 45 k-points, further k-points of its own for the field's response): 77 s on 16 vCPUs (AMD EPYC).", "phono3py, harmonic phonons, after a fit of force constants to given forces (22 atoms, 270 q-points): 2.1 min on 16 vCPUs (Intel Xeon).", "phono3py, phonon Boltzmann transport by relaxation times with three-phonon scattering, after a fit of force constants to given forces (22 atoms, 270 q-points): 4.4 min on 16 vCPUs (AMD EPYC).", "Together these used 10 vCPU-hours."]}}